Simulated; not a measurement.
{"formula": "Ca4N2Se", "space_group": "Cmcm", "property": "relaxed structure and formation energy", "method": {"name": "r²SCAN", "program": "dft", "known_error": "On compounds other than oxides and halides in our tests, it missed measured formation enthalpies by 0.06 eV per atom and volumes by 1.6% on average. Its competing phases and elements may have used any of our builds. Put on one zero, their energies agreed within 0.13 meV per atom in nine of ten, but about one magnetic run in fifty ended in another state."}, "notes": ["A learned potential took the relaxation's first steps, and DFT finished it. No distortion of lower symmetry was looked for, except any that an order of spins or orbitals brings, so the crystal may be unstable against one.", "The hull is built from a list of measured and predicted phases of these elements, in the same method. Most of those were relaxed by a learned potential and then loosely by DFT, which in a few left the potential's cell as it was.", "A label such as Ca1 counts that element's sites, in the structure's order.", "The formation energy is relative to fcc Ca, N₂ molecules and trigonal Se.", "Our list of phases has no other structure of this formula, so none was compared.", "The gap in r²SCAN is typically 20 to 30% too narrow, by our tests."], "values": {"formation_energy_eV_per_atom": -1.32, "energy_above_hull_meV_per_atom": 42, "cohesive_energy_eV_per_atom": 4.24, "band_gap_eV": 1.25, "gap_is_direct": false, "least_direct_gap_eV": 1.42, "density_g_per_cm3": 3.22, "volume_Å3_per_atom": 19.72, "magnetic_order": "none", "dimensions_of_bonding": 3, "is_polar": false, "nearest_neighbours_Å": {"Ca–N": 2.38, "Ca–Se": 2.83}, "neighbours": {"Ca1": "4 N at 2.64 Å and 2 Se at 3.32 Å [CaN₄Se₂ octahedron]", "Ca2": "2 N at 2.38 Å (136° apart) and 2 Se at 2.83 Å [CaN₂Se₂, with angles of 82, 107 and 136°]", "Ca3": "3 N (1 at 2.39 and 2 at 2.45 Å) and 2 Se at 3.02 Å [CaN₃Se₂ square pyramid]", "N": "6 Ca at 2.38 to 2.64 Å", "Se": "8 Ca (2 at 2.83, 4 at 3.02 and 2 at 3.32 Å)"}, "shortest_distances_of_other_pairs_Å": {"Ca–Ca": 3.09}, "lowest_mixture_of_other_formulas": [{"formula": "Ca6N2Se3", "space_group": "R-3c", "share_of_atoms": 0.524, "formation_energy_eV_per_atom": -1.735, "structure_is_by_analogy": true}, {"formula": "Ca3N2", "space_group": "Ia-3", "share_of_atoms": 0.476, "formation_energy_eV_per_atom": -0.953, "structure_is_from": "the Materials Project"}], "energy_above_that_mixture_meV_per_atom": 42}, "structure": {"cell": {"a": 3.726, "b": 12.219, "c": 12.126}, "sites": [["Ca", "4a", 0, 0, 0], ["Ca", "4c", 0, 0.4363, 0.25], ["Ca", "8f", 0, 0.2626, 0.6007], ["N", "8f", 0, 0.3629, 0.0684], ["Se", "4c", 0, 0.1111, 0.25]], "relaxed_in": "r²SCAN", "before_relaxation": {"source": "a calculated one from the Alexandria database", "space_group": "Cmcm", "cell": {"a": 3.736, "b": 12.313, "c": 12.225}, "sites": [["Ca", "4a", 0, 0, 0], ["Ca", "4c", 0, 0.4363, 0.25], ["Ca", "8f", 0, 0.2627, 0.6008], ["N", "8f", 0, 0.3631, 0.0682], ["Se", "4c", 0, 0.1112, 0.25]]}}, "notes_on_the_results": {"notes": ["Through its 4 N and 2 Se, Ca1 shares edges with 12 Ca, and corners with 10 Ca (Ca–N/Se–Ca 132 to 171°). Through its 2 N and 2 Se, Ca2 shares edges with 6 Ca, and corners with 12 Ca (Ca–N/Se–Ca 82 to 171°). Through its 3 N and 2 Se, Ca3 shares edges with 9 Ca, and corners with 11 Ca (Ca–N/Se–Ca 95 to 171°).", "No moments survive from a start with parallel spins.", "The band gap is indirect, from the zone-boundary point k = (0, 1, 0) to Γ. The least direct gap lies at Γ. Here k is in the reciprocal axes of the conventional cell."]}, "run_times": {"relaxation_and_ground_state": ["The learned potential PET-MAD, first guess at the structure, which DFT may not use (14 atoms): 16 s on 4 vCPUs (AMD EPYC).", "r²SCAN single point, 2 runs (14 atoms): 22 s (40 k-points, spin-polarised) and 25 s (180 k-points) on 4 vCPUs (AMD EPYC).", "r²SCAN relaxation (14 atoms, 40 k-points, 5 steps): 17 s on 4 vCPUs (AMD EPYC).", "r²SCAN single point with band energies, 2 runs (14 atoms, 40 k-points): 16 s (bands at 8 k-points) and 19 s (bands at 50 k-points) on 4 vCPUs (AMD EPYC).", "Together these used 7.7 vCPU-minutes."]}}